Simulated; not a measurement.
{"formula": "Ti2Ta3Ru", "space_group": "P6_3/mmc", "property": "electric field gradients and quadrupole couplings", "method": {"name": "r²SCAN", "program": "dft", "known_error": "In our tests on 74 crystals, 83 quadrupole couplings of various elements lay typically 10% from the measured ones, and within 25% four times in five, though small ones can be far off."}, "notes": ["The gradients are for atoms at rest. Vzz is the tensor's principal value of largest size. A coupling is the size of eQVzz/h, for the isotope's tabulated quadrupole moment Q (Stone, IAEA, INDC(NDS)-0833, 2021).", "Spin–orbit coupling is left out, which can move the gradients at and beside Ta. In our tests it moved some heavy elements' by next to nothing, and Bi's in Bi₂Se₃ by over half."], "caution": "Some of these results are doubtful; see the notes after them.", "values": {"sites": {"Ti": {"Vzz_1e21_V_per_m2": -3.33, "asymmetry": 0.0, "Vzz_axis": "along c (towards a neighbouring Ti)", "isotope": "49Ti", "quadrupole_coupling_size_MHz": 19.9, "highest_NQR_line_MHz": 4.27}, "Ta": {"Vzz_1e21_V_per_m2": -8.42, "asymmetry": 0.04, "isotope": "181Ta", "quadrupole_coupling_size_MHz": 645, "highest_NQR_line_MHz": 138}, "Ru": {"Vzz_1e21_V_per_m2": 5.03, "asymmetry": 0.0, "isotope": "101Ru", "quadrupole_coupling_size_MHz": 56.0, "highest_NQR_line_MHz": 16.8}}}, "structure": {"cell": {"a": 5.503, "c": 8.154}, "sites": [["Ti", "4f", "1/3", "2/3", 0.0629], ["Ta", "6h", 0.8306, 0.6612, 0.25], ["Ru", "2a", 0, 0, 0]], "relaxed_in": "r²SCAN", "starting_structure": "a guess, made by putting other elements into a known structure and scaling its cell"}, "ground_state": {"method": "r²SCAN", "program": "dft", "energy_above_hull_meV_per_atom": 186, "magnetic_order": "none"}, "notes_on_the_results": {"notes": ["At Ta and Ru, a coarser mesh of k-points may change the gradient by up to a quarter, or by 0.04 × 10²¹ V/m² where it is small."]}, "run_times": {"this_property": ["r²SCAN single point with electric field gradients (12 atoms, 1,152 k-points): 11 s on 16 vCPUs (AMD EPYC).", "r²SCAN single point with electric field gradients (12 atoms, 486 k-points): 19 s on 4 vCPUs (AMD EPYC).", "Together these used 4.2 vCPU-minutes."]}}